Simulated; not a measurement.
{"formula": "KNa2PS4", "space_group": "I-42m", "property": "relaxed structure and formation energy", "method": {"name": "r²SCAN+rVV10", "program": "dft"}, "notes": ["A learned potential took the relaxation's first steps, and DFT finished it. No distortion of lower symmetry was looked for, except any that an order of spins or orbitals brings, so the crystal may be unstable against one.", "The hull is built from a list of measured and predicted phases of these elements, in the same method. Most of those were relaxed by a learned potential and then loosely by DFT, which in a few left the potential's cell as it was.", "The formation energy is relative to bcc K, bcc Na, black P (measured enthalpies usually start from red P or else from white P, which lies higher) and orthorhombic S₈.", "Our list of phases has no other structure of this formula, so none was compared.", "The gap in r²SCAN+rVV10 is typically 20 to 30% too narrow, by our tests."], "structure": {"cell": {"a": 6.999, "c": 7.963}, "sites": [["K", "2a", 0, 0, 0], ["Na", "4d", 0, 0.5, 0.25], ["P", "2b", 0, 0, 0.5], ["S", "8i", 0.1722, 0.1722, 0.3565]], "relaxed_in": "r²SCAN+rVV10", "before_relaxation": {"source": "a calculated one from the Open Quantum Materials Database", "space_group": "I-42m", "cell": {"a": 7.016, "c": 8.167}, "sites": [["K", "2a", 0, 0, 0], ["Na", "4d", 0, 0.5, 0.25], ["P", "2b", 0, 0, 0.5], ["S", "8i", 0.1722, 0.1722, 0.3592]]}}, "values": {"formation_energy_eV_per_atom": -1.091, "energy_above_hull_meV_per_atom": 14, "cohesive_energy_eV_per_atom": 3.47, "band_gap_eV": 2.91, "gap_is_direct": true, "least_direct_gap_eV": 2.91, "density_g_per_cm3": 2.08, "volume_Å3_per_atom": 24.38, "magnetic_order": "none", "dimensions_of_bonding": 3, "is_polar": false, "nearest_neighbours_Å": {"P–S": 2.05, "Na–S": 2.73, "K–S": 3.31}, "neighbours": {"K": "8 S (4 at 3.31 and 4 at 3.44 Å) [KS₈ triangular dodecahedron]", "Na": "4 S at 2.73 Å [NaS₄, with angles of 96 and 144°]", "P": "4 S at 2.05 Å", "S": "1 P at 2.05 Å, 2 Na at 2.73 Å and 2 K at 3.31 and 3.44 Å"}, "shortest_distances_of_other_pairs_Å": {"Na–Na": 3.98}, "lowest_mixture_of_other_formulas": [{"formula": "Na3PS4", "space_group": "P-42_1c", "share_of_atoms": 0.667, "formation_energy_eV_per_atom": -1.061, "structure_is_from": "the Materials Project"}, {"formula": "K3PS4", "space_group": "Pnma", "share_of_atoms": 0.333, "formation_energy_eV_per_atom": -1.195, "structure_is_from": "the Materials Project"}], "energy_above_that_mixture_meV_per_atom": 14}, "notes_on_the_results": {"notes": ["Through its 4 S, Na shares corners with 4 Na (Na–S–Na 130°) and 4 P. Through its 4 S, P shares corners with 8 Na. That count leaves out K.", "The relaxed crystal is itself among the listed phases, one from OQMD.", "No moments survive from a start with parallel spins.", "The band gap is direct, at the zone-boundary point k = (0, 0, 1). Here k is in the reciprocal axes of the conventional cell."], "on_the_method": {"known_error": "On compounds with a large volume per atom in our tests, it missed measured formation enthalpies by 0.06 eV per atom and volumes by 1.7% on average. Its competing phases and elements may have used any of our builds. Put on one zero, their energies agreed within 0.13 meV per atom in nine of ten, but about one magnetic run in fifty ended in another state."}}, "run_times": {"relaxation_and_ground_state": ["The learned potential PET-MAD, first guess at the structure, which DFT may not use (8 atoms): 10 s on 4 vCPUs (AMD EPYC).", "r²SCAN+rVV10 single point, 2 runs (8 atoms): 12 s (75 k-points, spin-polarised) and 12 s (192 k-points) on 4 vCPUs (Intel Xeon).", "r²SCAN+rVV10 relaxation (8 atoms, 75 k-points, 6 steps): 13 s on 4 vCPUs (Intel Xeon).", "r²SCAN+rVV10 single point with band energies, 3 runs (8 atoms, 75 k-points): from 8 s (bands at 12 k-points) to 15 s (bands at 59 k-points) on 4 vCPUs (Intel Xeon), summing to 32 s.", "Together these used 5.3 vCPU-minutes."]}}